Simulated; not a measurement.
{"formula": "TiSi2", "space_group": "P6_222", "property": "optical response and colour of a metal", "method": {"name": "r²SCAN", "program": "dft", "known_error": "In our tests on 21 metals, its reflectance near 633 nm missed the measured one by 4 percentage points in the median, but by 19 to 28 in copper, TiN and AuAl₂, and in an earlier test by 38 in VN."}, "notes": ["The spectrum is that of independent particles, without local fields or spin–orbit coupling. The free electrons' damping isn't calculated, but taken as 0.1 eV. The transitions between bands are smeared by 0.1 eV, and their lifetimes, which would smooth peaks and dips, are left out.", "A reflectance is a flat surface's at normal incidence, and the colour is that of its mirror reflection in daylight. They and ε are means over polarisations. The film is free-standing and has that mean ε, and the sunlight is AM1.5G. The sphere is far smaller than the wavelength, and a value for a range is a mean over photon energy. The dip is the lowest clear local minimum from 390 to 750 nm, and its place is only rough.", "The lowest plasmon is taken as the first energy at which ε₁ rises through zero with an ε₂ under 2, or under 5 if that zero is sharp. The strongest peak of energy loss can lie far higher. Over 8 eV ε₁ often grazes zero, so the plasmon can be many eV wide, and another zero could have counted. Its energy hasn't been tested against measurement."], "structure": {"cell": {"a": 4.707, "c": 6.559}, "sites": [["Ti", "3c", 0.5, 0, 0], ["Si", "6i", 0.1616, 0.3232, 0]], "relaxed_in": "r²SCAN", "starting_structure": "a calculated one from the Materials Cloud three-dimensional crystals database, as copied in the data set Massive Atomic Diversity"}, "values": {"unscreened_plasma_energy_of_free_electrons_eV": 5.02, "least_unscreened_plasma_energy_over_polarisations_eV": 4.39, "polarisation_of_plasmon_and_onset": "across c", "lowest_plasmon_eV": 19.49, "interband_onset_eV": null, "reflectance_percent": {"450 nm": 42, "550 nm": 44, "633 nm": 50, "650 nm": 51}, "permittivity_at_633_nm": {"ε1": 2.7, "ε2": 18}, "dip_in_reflectance": {"wavelength_nm": 460, "reflectance_percent": 42}, "interband_ε2": {"0.5 eV": 43, "0.75 eV": 28, "1 eV": 24, "1.25 eV": 26, "1.5 eV": 21, "2 eV": 17, "3 eV": 16, "5 eV": 22}, "colour_CIELAB": {"L*": 73, "a*": 4, "b*": 3, "C*": 5}, "sunlight_absorbed_by_an_opaque_piece_percent": 46, "daylight_through_a_10_nm_film_percent": 29, "width_of_hyperbolic_range_eV": 0.0, "absorption_of_a_small_sphere_in_water_um2_per_um3": {"400 to 700 nm": 12, "700 to 1350 nm": 5.9}, "mean_interband_ε2_from_800_to_2500_nm": 27}, "measured": ["Measured on TiSi2 (Fddd): plasma energy 4.2 eV (Drude fit to optical constants)."], "ground_state": {"method": "r²SCAN", "program": "dft", "energy_above_hull_meV_per_atom": 38, "magnetic_order": "none"}, "notes_on_the_results": {"notes": ["The free electrons' plasma energy is 5.02 eV (5.3 across c and 4.4 along c). The plasmon is given for light polarised across c, where the crystal conducts best. That polarisation's ε₁ first rises through zero at 1.63 eV, but with an ε₂ of 20 that is too damped to count as a plasmon. The lowest zero that is sharp, or has little loss, is the plasmon at 19.49 eV.", "Up to 8 eV, the mean ε₂ of the transitions between bands has a local peak of 22 at 4.5 eV. For light polarised across c, the ε₂ of the transitions between bands is already over 1 at 0.3 eV, the lowest energy that is looked at, so no onset is given. A clear window, in which it stays under 1 just above the plasmon, is looked for only where the plasmon lies under 5 eV.", "The absorption of a small sphere of it in water has no strong, clear peak between 0.5 and 5 eV, but rises to 24 μm² per μm³ by 5 eV. The sphere's plasmon needs ε₁ near −3.5 and a small ε₂.", "From 0.94 eV to 1.62 eV, ε₁ is negative for one polarisation and positive for another, and that is the widest of several such stretches. But to count as hyperbolic it has to be larger in size than ε₂ in both, and no such range is 0.05 eV wide. Within that stretch it comes nearest at 1.09 eV, where ε is −3.2 + 27i across c and 3.2 + 29i along c.", "The remaining notes are on the crystal's structure and ground state.", "The crystal lies 38 meV per atom above another structure of this formula, one from the Materials Project in space group Cmcm."]}, "run_times": {"this_property": ["r²SCAN single point with independent-particle optics (9 atoms, 567 k-points, 55 empty bands): 11 min on 4 vCPUs (Intel Xeon)."]}}